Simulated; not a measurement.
{"formula": "Cr6GaAl", "space_group": "Pm-3", "property": "magnetic moments under pressure", "method": {"name": "r²SCAN, from cells of slightly less and more volume with the shape and atoms relaxed, at 0 K", "program": "dft", "known_error": "In our tests of r²SCAN on three strongly magnetic metals, the net moment's fall with pressure was within 12% of the measured one in two of them, but three times too small in YFe₂, and in 29 crystals whose d ln m/d ln V was 1 or more, another meta-GGA found no magnetic order in half, and typically differed by a factor of two in the rest."}, "notes": ["r²SCAN can give V, Cr or Mn moments that are too large, or that the real metal lacks, and may then make it far too soft. In one test, on ten metals in which a third or more of the atoms were of those elements and had at least 1 μB, three bulk moduli were 24 to 43% below the measured ones, and the rest within 18%.", "The remaining notes are on the crystal's structure and ground state.", "r²SCAN puts the magnetic metals Cr, Fe and Co too low in energy beside many of their compounds, so one that has been made can seem unstable, most of all where that element is among its competing phases.", "r²SCAN can give a metal moments that are too large, or that the real one lacks, and can choose the wrong order.", "r²SCAN's large moments on Cr made several metals' volumes over 5% too large in our tests."], "caution": "The crystal's structure or ground state is in some doubt; see the notes after the results.", "values": {"log_moment_slope_with_log_volume": 0.99, "hydrostatic_bulk_modulus_GPa": 90.2}, "structure": {"cell": {"a": 4.869}, "sites": [["Cr", "6f", 0.2503, 0, 0.5], ["Ga", "1a", 0, 0, 0], ["Al", "1b", 0.5, 0.5, 0.5]], "relaxed_in": "r²SCAN", "starting_structure": "a guess, made by putting other elements into another crystal's structure, and relaxing or resizing it with learned potentials"}, "ground_state": {"method": "r²SCAN", "program": "dft", "energy_above_hull_meV_per_atom": 106, "magnetic_order": "antiferromagnetic"}, "notes_on_the_results": {"notes": ["With 2% less and more volume (steps of 0.02 in ln V), and the shape and atoms relaxed, in the same magnetic order, the pressure changes by +1.88 and −1.73 GPa, which is a bulk modulus of 90.2 GPa.", "The integral of the spin density's size, which is 2.58 μB per atom, changes by −2.01% when squeezed and by +1.94% when stretched, so d ln m/d ln V is 0.99.", "The remaining notes are on the crystal's structure and ground state.", "In its magnetic order, a distortion strains the crystal by up to 0.4% and shifts atoms by up to 0.09 Å, which is averaged out in the structure that is given."]}, "run_times": {"this_property": ["r²SCAN relaxation in a fixed cell, 5 runs (8 atoms, 686 k-points, spin-polarised): from 16 s (1 step) to 44 s (4 steps) on 16 vCPUs (AMD EPYC), summing to 2.4 min."]}}